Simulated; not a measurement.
{"formula": "LaTiTeO6", "space_group": "P312", "property": "magnetic moments under pressure", "method": {"name": "r²SCAN, from cells of slightly less and more volume with the shape and atoms relaxed, at 0 K", "program": "dft", "known_error": "In our tests of r²SCAN on three strongly magnetic metals, the net moment's fall with pressure was within 12% of the measured one in two of them, but three times too small in YFe₂, and in 29 crystals whose d ln m/d ln V was 1 or more, another meta-GGA found no magnetic order in half, and typically differed by a factor of two in the rest."}, "notes": ["The values leave out spin–orbit coupling.", "The remaining notes are on the crystal's structure and ground state.", "Without a U, r²SCAN can turn an insulating oxide or halide with moments into a metal.", "r²SCAN can give a metal moments that are too large, or that the real one lacks, and can choose the wrong order."], "structure": {"cell": {"a": 5.293, "c": 5.161}, "sites": [["La", "1a", 0, 0, 0], ["Ti", "1d", "1/3", "2/3", 0.5], ["Te", "1f", "2/3", "1/3", 0.5], ["O", "6l", 0.0039, 0.3735, 0.2879]], "relaxed_in": "r²SCAN", "starting_structure": "a calculated one from the Alexandria database"}, "values": {"log_moment_slope_with_log_volume": 0.7, "hydrostatic_bulk_modulus_GPa": 129}, "ground_state": {"method": "r²SCAN", "program": "dft", "energy_above_hull_meV_per_atom": 112, "magnetic_order": "antiferromagnetic"}, "notes_on_the_results": {"notes": ["With 2% less and more volume (steps of 0.02 in ln V), and the shape and atoms relaxed, in the same magnetic order, the pressure changes by +2.68 and −2.49 GPa, which is a bulk modulus of 129 GPa. Each 1% of volume changes a by 0.21% and c by 0.58%.", "The integral of the spin density's size, which is 0.10 μB per atom, changes by −1.45% when squeezed and by +1.36% when stretched, so d ln m/d ln V is 0.70."]}, "run_times": {"this_property": ["r²SCAN relaxation in a fixed cell, 5 runs (18 atoms, 500 k-points, spin-polarised): from 26 s (2 steps) to 99 s (4 steps) on 16 vCPUs (AMD EPYC), summing to 4.8 min."]}}